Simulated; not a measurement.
{"formula": "La2RhSi", "space_group": "Amm2", "property": "orbital make-up of the electronic states", "method": {"name": "r²SCAN, with Löwdin's projections of the states", "program": "our DFT code", "known_error": "In our tests on 61 crystals, our DFT code and VASP agreed within 0.05 eV on a centre and 1 point on a share nine times in ten, but another choice of orbitals often changes a share by 10 to 60% of itself, and typically moves a centre by 0.1 eV, or by 0.3 for an early metal's d and 0.7 for a metal's p."}, "notes": ["Our DFT code projects the states on free atoms' orbitals, made orthogonal by Löwdin's method, and our own script averages over energy, so counts and shares are approximate.", "A shell's centre is the mean energy of the middle 80% of its filled states, over all its element's atoms, and its marks are the means around their 10% and 90% points. Its count includes its share of the bonds, so a formally empty shell has one too.", "Energies are from the Fermi level, and states are counted down to −12 eV, or −17 for La 5d and Si 3p. A shell may have gaps between its marks, so its centre is a mean and needn't be a level. Weight in a distant band can pull a mark far out, and the centre too.", "Densities of states are of both spins, and are converged to about 5%, except beside narrow peaks and in dips. Those at the Fermi level are averaged over about 0.1 eV, so beside a steep edge they take in its tail.", "The rest of the states lies in shells that aren't named, such as most elements' outer s, or in no orbital, as between the atoms. Most metals' empty p shells aren't projected on, so their neighbours' counts and shares take in part of that weight.", "The d shell of La is wide enough to take in part of the neighbours' states, so its weight in the filled states and at the Fermi level can be too high.", "The f shell of La is empty in the free atom, so its count is mixed in from other states, and its weight in the filled states and at the Fermi level depends much on the projection."], "structure": {"cell": {"a": 4.297, "b": 4.497, "c": 10.39}, "sites": [["La", "2a", 0, 0, 0], ["La", "2b", 0.5, 0, 0.288], ["Rh", "2a", 0, 0, 0.7143], ["Si", "2b", 0.5, 0, 0.5886]], "relaxed_in": "r²SCAN", "starting_structure": "a calculated one from the Alexandria database"}, "values": {"filled_shells": {"La 5d": {"electrons_per_atom": 2.1, "centre_eV": -1.94, "lower_mark_eV": -5.2, "upper_mark_eV": -0.2}, "La 4f": {"electrons_per_atom": 0.2, "centre_eV": -1.5, "lower_mark_eV": -3.6, "upper_mark_eV": -0.2}, "Rh 4d": {"electrons_per_atom": 8.4, "centre_eV": -2.48, "lower_mark_eV": -3.5, "upper_mark_eV": -1.2}, "Si 3p": {"electrons_per_atom": 2.9, "centre_eV": -2.25, "lower_mark_eV": -3.7, "upper_mark_eV": -0.5}}, "states_at_the_fermi_level_per_eV_per_atom": 1.0, "mean_states_per_eV_per_atom_in_ranges_from_the_fermi_level": {"−1.5 to 0 eV": 0.77, "−0.3 to 0 eV": 0.9, "0 to 0.3 eV": 0.77, "0 to 1.5 eV": 0.98}, "shares_at_the_fermi_level_percent": {"La 5d": 56, "Rh 4d": 13, "Si 3p": 12, "La 4f": 6, "the rest": 13}, "states_at_the_fermi_level_per_eV_per_atom_of_its_element": {"La 5d": 1.12, "La 4f": 0.12, "Rh 4d": 0.52, "Si 3p": 0.5}}, "ground_state": {"method": "r²SCAN", "program": "our DFT code", "energy_above_hull_meV_per_atom": 49, "magnetic_order": "none"}, "notes_on_the_results": {"notes": ["Within 1.5 eV of the Fermi level the density of states, per eV and atom and averaged over about 0.1 eV, is highest (1.39) at +1.35 eV. Within 1.5 eV of the Fermi level it is lowest (0.49) at −1.00 eV."]}, "run_times": {"this_property": ["Our DFT code, r²SCAN single point with density of states (4 atoms, 648 k-points, 3,840-point k-mesh for the density of states): 20 s on 16 vCPUs (AMD EPYC)."]}}